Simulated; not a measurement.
{"reaction": "CoCl2(PH3) → CoCl2 + PH3", "what": "Loss of PH3 from dichloro(phosphine)cobalt as a neutral molecule, in the gas", "ligands": {"PH3": "phosphine"}, "about": "Each species is calculated as one uncharged molecule in vacuum, in its lowest form found, whatever its form in a real solid, liquid or vapour. Molecules are chosen to fill series, and some have never been made.", "series": ["Loss of PH3 from MCl2(PH3) as a neutral molecule, in the gas", "Loss of L from CoCl2L as a neutral molecule, in the gas"], "method": {"program": "The DFT code, in Gaussian basis sets, with all electrons and scalar relativity (X2C).", "structures": "Shapes, conformers and spins were searched with the learned potential OrbMol-v2. The lowest few of each spin were then relaxed in PBE0-D3(BJ), which also gave the harmonic vibrations. That used x2c-TZVPPall on C and H, and the energies' basis on other atoms.", "energies": "Single points on those structures, each with a search for lower electronic states, in x2c-TZVPPall (quadruple zeta from K on) with added diffuse functions, and with no counterpoise correction. Open shells are unrestricted, and so is a singlet where that lowers it. Each species has the spin that is lowest in ωB97M-V, which is the main method. ωB97M(2) is a double hybrid. Its second-order term can fail badly for a partly filled d shell, above all in the first row.", "CCSD(T)": "On restricted Hartree–Fock orbitals, in x2c-TZVPPall, plus MP2's change on going to x2c-QZVPPall with added diffuse functions. Hf to Hg instead have cc-pwCVTZ-PP and cc-pwCVQZ-PP, with core potentials. The valence is correlated, with any shells just under it, and the rest is frozen. It isn't extrapolated to a complete basis.", "thermal_terms": "An ideal gas at 1 bar, of rigid rotors with PBE0-D3(BJ)'s unscaled harmonic vibrations. The entropy of modes under about 100 cm⁻¹ is damped by Grimme's formula. Only one conformer counts, so entropies and free energies of floppy molecules are rough. All the methods share these terms, and the spin–orbit shift.", "charges_and_bond_orders": "Intrinsic charges and spin populations come from the DFT code's own form of intrinsic atomic orbitals, and bond orders are Wiberg–Mayer indices in similar orbitals.", "spin_orbit_coupling": "Only degenerate radicals' first-order lowering is counted, from their PBE0 orbitals, or for a free atom from the DFT code's built-in PBE atom."}, "check_against_measurements": "On 25 measured binding enthalpies of neutral ligands (mostly CO on transition metals, and amines and ethers on group 13), ωB97M-V is off by a mean of 13 kJ/mol (12%), and misses the marks that were set beforehand. Its changes between like molecules are 52% off, and 23 of the 27 clear ones have the right sign. The other methods' mean errors are PBE0-D3(BJ) 14% (a miss), r²SCAN-D4 17% (a miss), ωB97M(2) 27% (a miss), CCSD(T) 9.9% on 18. CCSD(T)'s leaves out 2 cases with a free Cu atom or opposed spins, withheld by a rule made after this check showed that such values can be far off.", "check_of_the_search": "Of 139 random reactions that were searched again, with 2.5 times the effort and other random starts, 0 of 263 species and 2 of 32 saddles came out over 4 kJ/mol lower. The largest fall in a barrier was 41 kJ/mol (13%). The reaction enthalpies moved by a mean of 0.1 kJ/mol (0.04%). That leaves out 1 whose repeat hadn't ended.", "products_less_reactants": {"enthalpy_at_298_K_kJ_per_mol": {"ωB97M-V": 56.8, "PBE0-D3(BJ)": 68.6, "r²SCAN-D4": 72.1, "ωB97M(2)": 63.2, "CCSD(T)": 58.7}, "agreement": "The 5 values agree on its sign. They span 15 kJ/mol, or 27% of ωB97M-V's.", "its_parts_kJ_per_mol": {"ωB97M-V electronic energy": 67.9, "spin–orbit shift": -6.2, "PBE0-D3(BJ) zero-point energy": -7.0, "heating to 298 K": 2.1}, "PBE0-D3(BJ)_entropy_at_298_K_J_per_mol_K": 115, "ωB97M-V_Gibbs_energy_at_1_bar_kJ_per_mol": {"298 K": 23, "500 K": -2, "700 K": -27}, "D3(BJ)_dispersion's_part_of_PBE0's_value_kJ_per_mol": 8.7}, "the_broken_bond_in_PBE0-D3(BJ)": {"ligand": "PH3", "distances_Å": {"Co–P": 2.394}, "bond_order": 0.39, "relaxed_force_constant_N_per_m": 75, "ligand's_intrinsic_charge_e": 0.17, "ligand's_Bader_charge_e": 0.19, "electronic_energy_to_part_the_unrelaxed_fragments_kJ_per_mol": 100, "their_relaxation_afterwards_kJ_per_mol": {"the rest": -14, "the ligand": -7}}, "ceilings_on_the_rate": {"method": "A rough ceiling, as no path was searched: the equilibrium constant, times the rate at which the two products would rejoin if every collision of hard spheres 5 Å across did so, and at most kT/h. A barrier to rejoining, a change of spin or the need to line up makes the real rate lower, perhaps by powers of ten. It's the forward rate alone, in the high-pressure limit, so a small molecule at a reactor's pressure can be far slower, and a surface far faster. The rates aren't checked against measurements, and an error of 10 kJ/mol changes one 8-fold at 300 °C. The methods share their entropies, whose error can be tenfold too, and isn't in the spread.", "200 °C": {"log10_of_the_rate_per_s": {"ωB97M-V": 9.7, "PBE0-D3(BJ)": 8.4, "r²SCAN-D4": 8.1, "ωB97M(2)": 9.0, "CCSD(T)": 9.5}, "spread_across_methods_in_powers_of_ten": 1.7, "in_ωB97M-V": {"set_by": "the products' parting", "ΔH_kJ_per_mol": 56, "log10_of_the_prefactor_of_exp(−ΔH/RT)_per_s": 15.9}}, "300 °C": {"log10_of_the_rate_per_s": {"ωB97M-V": 10.8, "PBE0-D3(BJ)": 9.8, "r²SCAN-D4": 9.5, "ωB97M(2)": 10.3, "CCSD(T)": 10.7}, "spread_across_methods_in_powers_of_ten": 1.4, "in_ωB97M-V": {"set_by": "the products' parting", "ΔH_kJ_per_mol": 55, "log10_of_the_prefactor_of_exp(−ΔH/RT)_per_s": 15.9}}, "400 °C": {"log10_of_the_rate_per_s": {"ωB97M-V": 11.6, "PBE0-D3(BJ)": 10.7, "r²SCAN-D4": 10.4, "ωB97M(2)": 11.1, "CCSD(T)": 11.5}, "spread_across_methods_in_powers_of_ten": 1.2, "in_ωB97M-V": {"set_by": "the products' parting", "ΔH_kJ_per_mol": 55, "log10_of_the_prefactor_of_exp(−ΔH/RT)_per_s": 15.9}}}, "species": [{"species": "CoCl2(PH3)", "name": "dichloro(phosphine)cobalt", "formula": "H3Cl2CoP", "spin": "quartet", "⟨S²⟩_in_ωB97M-V": 3.761, "spins_tried": ["doublet", "quartet"], "electronic_energies_of_other_low_spins_over_this_one_kJ_per_mol": {"broken-symmetry doublet (a mixture of spins, with ⟨S²⟩ = 1.11 in ωB97M-V)": {"ωB97M-V": 59.0, "PBE0-D3(BJ)": 57.5, "r²SCAN-D4": 24.1, "ωB97M(2)": 18.9}}, "starts_relaxed": {"by the learned potential": 82, "by DFT, until clearly higher": 12}, "in_PBE0-D3(BJ)": {"bonds_to_the_centre": [{"ligand": "Cl", "count": 1, "distances_Å": {"Co–Cl": 2.133}, "bond_order": 0.6, "relaxed_force_constant_N_per_m": 204, "ligand's_intrinsic_charge_e": -0.64}, {"ligand": "Cl", "count": 1, "distances_Å": {"Co–Cl": 2.144}, "bond_order": 0.56, "relaxed_force_constant_N_per_m": 203, "ligand's_intrinsic_charge_e": -0.65}, {"ligand": "PH3", "count": 1, "distances_Å": {"Co–P": 2.394}, "bond_order": 0.39, "relaxed_force_constant_N_per_m": 75, "ligand's_intrinsic_charge_e": 0.17}], "angles_degrees": {"Cl–Co–Cl": [152], "Cl–Co–P": [99, 108]}, "centre's_charge_e": {"intrinsic": 1.12, "Bader": 1.08}, "centre's_intrinsic_spin_population": 2.66, "dipole_moment_D": 5.27, "highest_filled_level_eV": -7.75, "orbital_gap_eV": 4.71, "zero_point_energy_kJ_per_mol": 76.1, "entropy_at_298_K_J_per_mol_K": 382, "strongest_harmonic_infrared_bands_[cm⁻¹,km/mol]": [[336, 15], [456, 112], [981, 73], [2472, 13], [2492, 10]], "atoms_Å": "Co 0.000 0.000 0.000; Cl -0.778 0.045 -1.985; Cl 1.551 0.341 1.440; P -1.694 -0.880 1.446; H -2.099 -0.052 2.510; H -1.351 -2.028 2.184; H -2.956 -1.279 0.968"}}, {"species": "CoCl2", "name": "cobalt dichloride", "formula": "Cl2Co", "spin": "quartet", "⟨S²⟩_in_ωB97M-V": 3.762, "spins_tried": ["doublet", "quartet"], "starts_relaxed": {"by the learned potential": 14, "by DFT, until clearly higher": 7}, "in_PBE0-D3(BJ)": {"bonds_to_the_centre": [{"ligand": "Cl", "count": 2, "distances_Å": {"Co–Cl": 2.078}, "bond_order": 0.7, "relaxed_force_constant_N_per_m": 259, "ligand's_intrinsic_charge_e": -0.57}], "angles_degrees": {"Cl–Co–Cl": [180]}, "centre's_charge_e": {"intrinsic": 1.14, "Bader": 1.13}, "centre's_intrinsic_spin_population": 2.72, "dipole_moment_D": 0.0, "highest_filled_level_eV": -8.91, "orbital_gap_eV": 5.1, "zero_point_energy_kJ_per_mol": 6.2, "entropy_at_298_K_J_per_mol_K": 286, "strongest_harmonic_infrared_bands_[cm⁻¹,km/mol]": [[517, 136]], "atoms_Å": "Co 0.000 0.000 0.000; Cl 1.914 -0.269 0.765; Cl -1.914 0.269 -0.765"}}, {"species": "PH3", "name": "phosphine", "formula": "H3P", "smiles": "P", "spin": "singlet"}], "run_times": ["search over shapes, conformers and spins, with the learned potential OrbMol-v2, 3 runs (3 to 7 atoms): 8 to 65 s each on 4 vCPUs (AMD EPYC).", "PBE0-D3(BJ) relaxations and vibrations, in the DFT code, 3 runs (3 to 7 atoms): 8 to 1,996 s each on 4 vCPUs (AMD EPYC).", "single points in four functionals, with PBE0's charges and bond orders, in the DFT code, 4 runs (3 to 7 atoms): 8 to 178 s each on 4 vCPUs (AMD EPYC).", "CCSD(T) in a triple-zeta basis, and MP2 in a quadruple-zeta one, in the DFT code (7 atoms): 910 s on 8 vCPUs (AMD EPYC).", "CCSD(T) in a triple-zeta basis, and MP2 in a quadruple-zeta one, in the DFT code, 2 runs (3 to 4 atoms): 4 to 91 s each on 4 vCPUs (AMD EPYC).", "PBE0-D3(BJ) single points of the two unrelaxed fragments, in the DFT code (3 atoms): 12 s on 4 vCPUs (AMD EPYC)."]}